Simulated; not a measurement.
{"formula": "KNiBr3", "space_group": "Pnma", "property": "effective masses", "method": {"name": "r²SCAN+U+rVV10 without spin–orbit coupling or phonons, as the bare bands' conductivity masses, averaged over each edge's carriers at 300 K", "program": "The DFT code and BoltzTraP2 26.3.1"}, "notes": ["A carrier's mass is the harmonic mean over directions.", "The distance to the next band is the least at one k-point, among the states within 0.1 eV of the edge.", "The moments are held in their order, which a real crystal may have lost at 300 K. Another order, even of nearly the same energy, can halve or double a heavy mass.", "Values are capped at 50 mₑ. A heavier mass is only rough, and the interpolation's noise can make it far too light.", "These masses can depend strongly on the U, and with the same U two codes differed by a quarter in one of our tests. Real carriers in such a crystal may hop as small polarons, which are left out.", "The remaining notes are on the crystal's structure and ground state.", "In our tests on five chlorides and bromides, the gap in r²SCAN with a U was up to 1.5 eV too narrow.", "r²SCAN+U+rVV10 can choose the wrong magnetic order, or give one to a crystal that really has none."], "caution": "Some of these results are doubtful; see the notes after them.", "values": {"electron_mass_mₑ": 7.6, "electron_masses_by_direction_mₑ": {"along b": 2.6, "along c": "over 50", "along a": "over 50"}, "electron_density_of_states_mass_mₑ": 13, "effective_density_of_conduction_states_at_300_K_per_cm3": 1.2e+21, "distance_to_the_next_conduction_band_of_its_spin_eV": 0.0, "hole_mass_mₑ": 2.1, "hole_masses_by_direction_mₑ": {"along b": 0.72, "along c": "over 50", "along a": "over 50"}, "hole_density_of_states_mass_mₑ": 4.2, "effective_density_of_valence_states_at_300_K_per_cm3": 2.2e+20, "distance_to_the_next_valence_band_of_its_spin_eV": 0.0}, "structure": {"cell": {"a": 9.067, "b": 3.865, "c": 14.814}, "sites": [["K", "4c", 0.0629, 0.25, 0.1733], ["Ni", "4c", 0.3427, 0.25, 0.9468], ["Br", "4c", 0.2252, 0.25, 0.7949], ["Br", "4c", 0.3237, 0.25, 0.5032], ["Br", "4c", 0.4775, 0.25, 0.0994]], "relaxed_in": "r²SCAN+U+rVV10 (U = 2.4 eV on Ni)", "starting_structure": "a guess, made by putting other elements into another crystal's structure, and relaxing or resizing it with learned potentials"}, "ground_state": {"method": "r²SCAN+U+rVV10", "program": "dft", "energy_above_hull_meV_per_atom": 4, "magnetic_order": "antiferromagnetic"}, "notes_on_the_results": {"notes": ["Electrons: 2.65 mₑ along b, over 64 along c and over 64 along a, with a harmonic mean of 7.63. Their density-of-states mass, with all bands and valleys, is 13.5 mₑ. At the edge's own wavevector, the next band of its spin lies 0.01 eV higher. Among the states within 0.1 eV of the edge, that vertical distance falls to zero.", "Holes: 0.72 mₑ along b, 110 along c and 110 along a, with a harmonic mean of 2.15. Their density-of-states mass, with all bands and valleys, is 4.23 mₑ. At the edge's own wavevector, the next band of its spin lies 0.02 eV lower. Among the states within 0.1 eV of the edge, that vertical distance falls to zero.", "The magnetic cell is twice as large as the crystal's primitive cell. That folds the bands, so the next band can be the same one, brought from another wavevector."], "on_the_method": {"known_error": "We have no test on magnets or on bands as narrow as its electrons', whose masses depend strongly on the functional and the U, and whose real carriers often hop as small polarons."}}, "run_times": {"this_property": ["r²SCAN+U+rVV10 single point with band energies, 8 runs (40 atoms, 40 k-points, spin-polarised): from 84 s (bands at 2 k-points) to 20 min (bands at 160 k-points) on 16 vCPUs, summing to 65 min.", "BoltzTraP2, band interpolation and Boltzmann transport (40 atoms, 48 bands, 171 irreducible k-points): 4 s on 4 vCPUs (AMD EPYC).", "Together these used 17 vCPU-hours."]}}